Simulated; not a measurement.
{"subject": "GaSb with Zn on 1.56% of the Ga sites (2.7×10²⁰ cm⁻³)", "series": ["Dopants on 1.56% of the Ga sites of GaSb (2.7×10²⁰ cm⁻³)", "Zn on Ga in GaSb"], "host": {"name": "GaSb", "space_group": "F-43m", "conventional_vectors_ang": {"a": [0.0, 0.0, -6.105], "b": [0.0, 6.105, 0.0], "c": [6.105, 0.0, 0.0]}, "about": "Its lattice was relaxed beforehand in our DFT code, with r²SCAN+rVV10.", "conduction_edge_at": "Γ", "valence_edge_at": "Γ"}, "cell": {"about": "One neutral dopant in a periodic cell with the undoped lattice, so the dopants form an ordered array, all of them substitutional, with no pairs, clusters or compensating defects. It doesn't show whether so much can be dissolved, or how much of it would be active in a real sample. In particular, one neutral dopant can't form a negative DX centre by taking another's electron.", "formula": "Ga63Sb64Zn", "nearest_dopants_apart_ang": 17.3, "vectors_ang": [[0.0, 12.209, 12.209], [12.209, 0.0, 12.209], [12.209, 12.209, 0.0]]}, "structure": {"method": "r²SCAN in VASP 6.6.1 (our patched build), on a k-mesh of 3×3×3, through Γ, with our own optimiser. PBEsol first relaxed 6 starts with no symmetry in a cell of 64 atoms: the dopant on its site, with its neighbours moved out or in, with a bond broken in either of two ways, and shaken. r²SCAN then relaxed the lowest few there, each with the symmetry that it nearly had, and the best once more with no symmetry and a bond stretched. The lowest, and up to three others that might be lower at this concentration, were then relaxed in this cell. A form with less symmetry is taken only if it's lower by about 0.03 eV. In r²SCAN, a dopant whose valence differs from the replaced atom's began with a moment, and unless one is given lost it, or was lower without it. A hybrid's own relaxation, which wasn't run, might trap a carrier that this leaves free.", "site": "Ga site, beside 4 Sb", "point_group": "-43m", "keeps_the_site's_symmetry": true, "dopant's_move_ang": 0.0, "bonds_ang": ["Sb 2.599", "Sb 2.599", "Sb 2.599", "Sb 2.599"], "the_replaced_atom's_bonds_ang": ["Sb 2.643", "Sb 2.643", "Sb 2.643", "Sb 2.643"], "atoms_near_the_dopant_ang": ["Zn 0.000 0.000 0.000", "Sb 1.500 -1.500 -1.500", "Sb 1.500 1.500 1.500", "Sb -1.500 -1.500 1.500", "Sb -1.500 1.500 -1.500"]}, "lattice_strain": {"method": "r²SCAN in VASP 6.6.1 (our patched build): the doped cell's stress, less the undoped cell's and corrected for the plane waves' cutoff and the forces left on its atoms, over the host's stiffness. This is the strain that would free the cell, to first order, averaged over the dopant's orientations. It includes the free carriers' own effect. The bands below are at the undoped lattice, and the gap's further change is the undoped host's under this strain, in r²SCAN.", "known_error": "Against measured lattices, for 17 dopants in Si, Ge, diamond, GaAs, GaSb and two oxides, the median error in the strain over the dopants' density was 0.25 Å³, or 9%, with every sign right, which passed our check. In those oxides, Nb's in SrTiO₃ was 1% too large, and Sn's in In₂O₃ 37% too small. It has no layered host.", "mean_linear_strain_percent": -0.031, "linear_strain_over_the_dopants'_density_ang3": -1.14, "gap's_further_change_eV": 0.007}, "bands": {"method": "Each method is a self-consistent run in VASP 6.6.1 (our patched build) on the structure above, with a Gaussian smearing of 0.08 eV and no spin–orbit coupling. Our own script unfolds its orbitals by projecting them on the host's Bloch states. A doped cell's band edge is where most of the weight of the host's edge state has gone, so the dopant's own states may lie in the gap beyond it. Where the dopant splits degenerate states, an edge or valley is the mean of those that fold onto one k-point of the cell. Changes are from the same cell with no dopant, and an edge's own shift is against the mean potential at the cores of the host's atoms beyond the dopant's neighbours. A share on an atom is that of the weight within all the atoms' spheres. Carriers count as free where over half of their orbital (or 35%, if that gives a whole number of them) lies on the host's few states nearest the edge, or nearly all on its nearest dozen, and the edge itself holds some. Two filled orbitals that share one such state evenly count as one. The plane waves reach 430 eV, with the PAW files Ga_d_GW, Sb_GW and Zn_GW. The undoped host's Fermi surface for that many carriers comes from fine k-meshes of its primitive cell, in the same method, at 0 K, and gives the rigid bands' values. The unfolded band's shift and slope at 4 pairs of k-points then give the values with the dopant, and those with the same carriers in a uniform background in its place. Those points lie away from the array's Bragg planes, on HSE06's surface for the nearest of 0.5, 1, 2 or 3 carriers in the cell. An ordered array also slows an orbital just by mixing in the host's states that it folds nearby, as a random alloy wouldn't. So the slope is divided by that which the same mixture of up to 14 of the nearest would have in the rigid bands. The Fermi level and the edges keep the array's repulsion between those states, except among nearly level ones, whose mean is taken. The optical mass is ne²/ε₀ωp², with ωp unscreened, so a measured plasma edge lies lower by about √ε∞. It has no enhancement by phonons. None of these functionals has the carriers' dynamical screening, which narrows a real doped crystal's gap, and only the hybrid has part of their exchange. The absorption edge is the lowest vertical transition that the carriers don't block, whether or not it's allowed, with no excitons or band tails. The band that holds no carriers is taken to shift as its edge does. The array folds host states near the valence edge onto each other, and the dopant's self-consistent potential mixes them. The scattering potential is the root-mean-square matrix element between those that first become nearly level, about 0.22 eV from the edge and 0.45 Å⁻¹ apart, times the cell's volume. Where a second band is nearly level at the same wavevector, the mean includes the element with it too, which may be zero by symmetry. In the Born approximation the rate of scattering between them goes as its square. It isn't a mobility, and says nothing of scattering between other states. It's left out where the dopant mixes them strongly with further levels.", "known_error": "The masses missed our check against measured plasma energies: for 10 pairs of host and dopant, HSE06's median error was 32%, and the meta-GGAs' 19 to 34%. In HSE06, Mo in In₂O₃ got no mass, and counts as a miss. P in Ge was within 1%, Sn in In₂O₃ about 10% too light, C in GaAs 45% too heavy, and Nb in SrTiO₃ 65% too light. Two labs' masses for Al in ZnO themselves differ by a factor of 1.8. The rise of the absorption edge, or of the Fermi level over the valence edge, missed our check: for 10 donors in oxides and GaN, HSE06's was always above the measured one, by a median of 0.24 eV, or 82%, and the meta-GGAs' by 0.23 to 0.29 eV. It had the right order in 39 of the 41 pairs of one lab's samples that differ by over 0.05 eV. The gap's narrowing by carriers missed our check: for Si in β-Ga₂O₃ and Zn in GaAs, HSE06 gave only about 12% of that inferred from measurements, and the meta-GGAs about 5%. In our tests on F in ZnO and Al in Si, a cutoff of 620 eV with finer grids moved the meta-GGAs' change of gap, Fermi level and mass by at most 1%. For Al in 54 atoms of Si, a finer k-mesh moved HSE06's by 3%, 1% and under 1%. The array's shape matters. For 147 dopants in two shapes of cell, scaled to one concentration, r²SCAN's change of gap differed by a median of 0.012 eV (28% of it), and for one in ten by over 0.04 eV, or more than its own size. Between two shapes of cell, for 120 donors and acceptors in r²SCAN, the dopant's effect on the Fermi level differed by a median of 0.006 eV (2% of its depth), and for one in ten by over 0.04 eV (9%). Its effect on the mass differed by under 4% of the mass for nine in ten. ", "r²SCAN, a meta-GGA": {"k_mesh": "3×3×3, through Γ", "spin": "It was run without spin.", "outcome": "Each dopant gives 1 free hole to the host's valence band, or 2.7×10²⁰ cm⁻³.", "gap_change_eV": -0.007, "conduction_edge": {"shift_eV": 0.031, "weight_kept_percent": 98, "on_the_dopant_percent": 0.2}, "valence_edge": {"shift_eV": 0.037, "weight_kept_percent": 99, "on_the_dopant_percent": 0.7}, "next_valleys": [{"band": "conduction", "at": "L", "from_the_edge_when_undoped_eV": 0.194, "change_eV": -0.006}, {"band": "conduction", "at": "0.81 of the way from Γ to X", "from_the_edge_when_undoped_eV": 0.558, "change_eV": -0.008}], "free_holes": {"with_the_dopant": {"fermi_level_below_the_valence_edge_eV": 0.162, "fermi_level_below_the_conduction_edge_eV": 0.661, "absorption_edge's_rise_eV": 0.292, "optical_mass_in_electron_masses": 0.298, "unscreened_plasma_energy_eV": 1.13}, "undoped_in_a_uniform_background": {"gap_change_eV": 0.0, "fermi_level_below_the_valence_edge_eV": 0.163, "absorption_edge's_rise_eV": 0.3, "optical_mass_in_electron_masses": 0.296, "unscreened_plasma_energy_eV": 1.13}, "undoped_with_rigid_bands": {"fermi_level_below_the_valence_edge_eV": 0.163, "absorption_edge's_rise_eV": 0.3, "optical_mass_in_electron_masses": 0.295, "unscreened_plasma_energy_eV": 1.13, "states_at_the_fermi_level_per_eV_cm3": 2.6e+21}, "rigid_bands'_change_with_spin_orbit_coupling": {"fermi_level's_depth_eV": 0.139, "optical_mass_percent": 25}}, "band_at_the_fermi_surface": {"slope_over_the_undoped_band's": 0.99, "at_each_pair_of_k_points": [0.99, 0.99, 0.99, 0.99], "with_only_the_seven_nearest_put_down_to_the_array": 0.99, "with_the_array's_own_slowing": 0.98, "weight_kept_percent": 98, "on_the_dopant_percent": 0.8, "mostly_in_its_shell": "p", "on_the_replaced_atom_when_undoped_percent": 0.4}, "scattering_potential_for_holes_eV_ang3": 44.0}, "TASK, a meta-GGA made for band gaps": {"k_mesh": "3×3×3, through Γ", "spin": "It was run without spin.", "outcome": "Each dopant gives 1 free hole to the host's valence band, or 2.7×10²⁰ cm⁻³.", "gap_change_eV": -0.019, "conduction_edge": {"shift_eV": 0.02, "weight_kept_percent": 98, "on_the_dopant_percent": 0.2}, "valence_edge": {"shift_eV": 0.039, "weight_kept_percent": 99, "on_the_dopant_percent": 0.7}, "next_valleys": [{"band": "conduction", "at": "L", "from_the_edge_when_undoped_eV": 0.217, "change_eV": -0.003}, {"band": "conduction", "at": "0.81 of the way from Γ to X", "from_the_edge_when_undoped_eV": 0.67, "change_eV": -0.002}], "free_holes": {"with_the_dopant": {"fermi_level_below_the_valence_edge_eV": 0.173, "fermi_level_below_the_conduction_edge_eV": 1.06, "absorption_edge's_rise_eV": 0.288, "optical_mass_in_electron_masses": 0.288, "unscreened_plasma_energy_eV": 1.15}, "undoped_in_a_uniform_background": {"gap_change_eV": 0.0, "fermi_level_below_the_valence_edge_eV": 0.175, "absorption_edge's_rise_eV": 0.309, "optical_mass_in_electron_masses": 0.286, "unscreened_plasma_energy_eV": 1.15}, "undoped_with_rigid_bands": {"fermi_level_below_the_valence_edge_eV": 0.175, "absorption_edge's_rise_eV": 0.309, "optical_mass_in_electron_masses": 0.285, "unscreened_plasma_energy_eV": 1.15, "states_at_the_fermi_level_per_eV_cm3": 2.5e+21}}, "band_at_the_fermi_surface": {"slope_over_the_undoped_band's": 0.99, "at_each_pair_of_k_points": [0.99, 0.99, 0.99, 0.99], "with_only_the_seven_nearest_put_down_to_the_array": 0.99, "with_the_array's_own_slowing": 0.98, "weight_kept_percent": 98, "on_the_dopant_percent": 0.8, "mostly_in_its_shell": "p", "on_the_replaced_atom_when_undoped_percent": 0.3}, "scattering_potential_for_holes_eV_ang3": 46.0}, "LAK, a meta-GGA made for gaps and bonding": {"k_mesh": "3×3×3, through Γ", "spin": "It was run without spin.", "outcome": "Each dopant gives 1 free hole to the host's valence band, or 2.7×10²⁰ cm⁻³.", "gap_change_eV": -0.013, "conduction_edge": {"shift_eV": 0.029, "weight_kept_percent": 98, "on_the_dopant_percent": 0.2}, "valence_edge": {"shift_eV": 0.042, "weight_kept_percent": 98, "on_the_dopant_percent": 0.8}, "next_valleys": [{"band": "conduction", "at": "L", "from_the_edge_when_undoped_eV": 0.129, "change_eV": -0.004}, {"band": "conduction", "at": "0.81 of the way from Γ to X", "from_the_edge_when_undoped_eV": 0.464, "change_eV": -0.005}], "free_holes": {"with_the_dopant": {"fermi_level_below_the_valence_edge_eV": 0.162, "fermi_level_below_the_conduction_edge_eV": 0.91, "absorption_edge's_rise_eV": 0.28, "optical_mass_in_electron_masses": 0.305, "unscreened_plasma_energy_eV": 1.11}, "undoped_in_a_uniform_background": {"gap_change_eV": -0.003, "fermi_level_below_the_valence_edge_eV": 0.164, "absorption_edge's_rise_eV": 0.291, "optical_mass_in_electron_masses": 0.302, "unscreened_plasma_energy_eV": 1.12}, "undoped_with_rigid_bands": {"fermi_level_below_the_valence_edge_eV": 0.164, "absorption_edge's_rise_eV": 0.294, "optical_mass_in_electron_masses": 0.302, "unscreened_plasma_energy_eV": 1.12, "states_at_the_fermi_level_per_eV_cm3": 2.6e+21}}, "band_at_the_fermi_surface": {"slope_over_the_undoped_band's": 0.99, "at_each_pair_of_k_points": [0.99, 0.99, 0.99, 0.99], "with_only_the_seven_nearest_put_down_to_the_array": 0.99, "with_the_array's_own_slowing": 0.98, "weight_kept_percent": 97, "on_the_dopant_percent": 0.9, "mostly_in_its_shell": "p", "on_the_replaced_atom_when_undoped_percent": 0.4}, "scattering_potential_for_holes_eV_ang3": 46.0}, "no_result": {"HSE06": "It wasn't run in this cell."}}, "run_times": ["PBEsol relaxation of a doped cell in VASP, 6 runs (64 atoms): 142 to 245 s each on 16 vCPUs (AMD EPYC, Intel Xeon).", "r²SCAN relaxation of a doped cell in VASP, 3 runs (64 to 128 atoms): 874 to 4,572 s each on 32 vCPUs (AMD EPYC, Intel Xeon).", "r²SCAN bands of the doped cell in VASP (128 atoms): 5,485 s on 32 vCPUs (AMD EPYC).", "r²SCAN bands of the undoped cell in VASP (128 atoms): 14,123 s on 32 vCPUs (Intel Xeon).", "r²SCAN bands of the undoped cell with carriers in a uniform background in VASP (128 atoms): 8,638 s on 32 vCPUs (AMD EPYC).", "TASK bands of the doped cell in VASP (128 atoms): 8,631 s on 32 vCPUs (Intel Xeon).", "TASK bands of the undoped cell in VASP (128 atoms): 7,099 s on 32 vCPUs (AMD EPYC).", "TASK bands of the undoped cell with carriers in a uniform background in VASP (128 atoms): 3,866 s on 32 vCPUs (AMD EPYC).", "LAK bands of the doped cell in VASP (128 atoms): 5,472 s on 32 vCPUs (AMD EPYC).", "LAK bands of the undoped cell in VASP (128 atoms): 6,233 s on 32 vCPUs (AMD EPYC).", "LAK bands of the undoped cell with carriers in a uniform background in VASP (128 atoms): 4,467 s on 32 vCPUs (Intel Xeon).", "r²SCAN stress of the doped cell in VASP (128 atoms): 4,085 s on 60 vCPUs (Intel Xeon).", "r²SCAN stress of the undoped cell in VASP (128 atoms): 9,825 s on 60 vCPUs (Intel Xeon)."]}